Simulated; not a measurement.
{"formula": "Sr4CaFe5O15", "space_group": "P4/m", "property": "magnetic moments under pressure", "method": {"name": "r²SCAN+U (U = 2.5 eV on Fe), from cells of slightly less and more volume with the shape and atoms relaxed, at 0 K", "program": "dft", "known_error": "In our tests of r²SCAN on three strongly magnetic metals, the net moment's fall with pressure was within 12% of the measured one in two of them, but three times too small in YFe₂, and in 29 crystals whose d ln m/d ln V was 1 or more, another meta-GGA found no magnetic order in half, and typically differed by a factor of two in the rest."}, "notes": ["The remaining notes are on the crystal's structure and ground state.", "r²SCAN+U can choose the wrong magnetic order, or give one to a crystal that really has none."], "caution": "The crystal's structure or ground state is in some doubt; see the notes after the results.", "values": {"log_moment_slope_with_log_volume": 0.25, "hydrostatic_bulk_modulus_GPa": 166}, "structure": {"cell": {"a": 8.58, "c": 3.834}, "sites": [["Sr", "4j", 0.1993, 0.3996, 0], ["Ca", "1a", 0, 0, 0], ["Fe", "1d", 0.5, 0.5, 0.5], ["Fe", "4k", 0.0995, 0.702, 0.5], ["O", "1c", 0.5, 0.5, 0], ["O", "2f", 0, 0.5, 0.5], ["O", "4j", 0.0983, 0.7051, 0], ["O", "4k", 0.0976, 0.1962, 0.5], ["O", "4k", 0.2997, 0.6025, 0.5]], "relaxed_in": "r²SCAN+U (U = 2.5 eV on Fe)", "starting_structure": "a calculated one from the Materials Project"}, "ground_state": {"method": "r²SCAN+U", "program": "dft", "energy_above_hull_meV_per_atom": 10, "magnetic_order": "ferromagnetic"}, "notes_on_the_results": {"notes": ["With 2% less and more volume (steps of 0.02 in ln V), and the shape and atoms relaxed, in the same magnetic order, the pressure changes by +3.47 and −3.16 GPa, which is a bulk modulus of 166 GPa. Each 1% of volume changes a by 0.33% and c by 0.33%.", "The integral of the spin density's size, which is 0.85 μB per atom, changes by −0.50% when squeezed and by +0.51% when stretched, so d ln m/d ln V is 0.25. The net moment doesn't change.", "The remaining notes are on the crystal's structure and ground state.", "The Fe ions lie on a symmetry axis and, by a rough count from the net moment, may have their d level partly filled, and no run started from a Jahn–Teller distortion that alternates from ion to ion. So r²SCAN+U could have missed a gap that needs such a distortion, or an order of the orbitals or charges.", "The crystal comes out as a metal with its U, which suits insulators: a U favours moments, and an order of charges or orbitals that would open a gap can be missed."]}, "run_times": {"this_property": ["r²SCAN+U relaxation in a fixed cell, 5 runs (25 atoms, 288 k-points, spin-polarised): from 36 s (1 step) to 71 s (4 steps) on 16 vCPUs (AMD EPYC), summing to 4.5 min."]}}